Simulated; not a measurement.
{"what": "Modifying a surface, as before an etch: added HF, on a rearranged form of amorphous InGaZnO₄ with OH", "coverage": "8 HF molecules in the cell, which is 6.9 per nm²", "series": "The coverage changes, through 1, 2, 4, 6 and 8 in the cell.", "method": "Plane-wave PAW DFT in our DFT code, with a smooth cutoff centred on 570 eV, a Γ-centred 2×2 mesh, a dipole correction, and Gaussian smearing of 0.02 eV, extrapolated to zero. Slabs and gases were relaxed in r²SCAN+rVV10. RPBE, rev-vdW-DF2 and HSE06 are single points on the r²SCAN+rVV10 structures and lattice, and of those only rev-vdW-DF2 has dispersion. The cell keeps the untreated lattice, so a modified layer can be strained. Energies have no zero-point, thermal or spin–orbit terms, and none is a barrier. Each slab's energy had a search for lower electronic states, spin-polarised ones included (a lighter one in HSE06). Each gas is the lowest of a few shapes, in each functional's own lowest spin, which needn't be the measured ground state.", "starting_surface": "Ga₁₂In₁₂Zn₁₂H₁₄O₅₅, over 116.4 Å². The slab was cut from a glass that the learned potential PET-MAD-S 1.6 quenched from the melt, and that r²SCAN+rVV10 relaxed to zero stress. Its lower part is held, and carries three split water molecules. That potential placed the water, and annealed the slab, and r²SCAN+rVV10 then chose among several forms. This is one patch of 1.2 nm² of one glass, whose sites differ from each other and from other patches'. All that, and any count in its name, describes the surface as it was first made. A further search with nothing added, on learned potentials and then in DFT, found a rearranged form, which is the start here. Its energy against the first, in eV a cell, is -0.44 in r²SCAN+rVV10, -0.20 in RPBE and -0.43 in rev-vdW-DF2. Back bonds broken: 3 Ga–O, 2 In–O and 1 Zn–O. New ones: 2 In–O, 1 Ga–O and 1 Zn–O. A real surface needn't have this form.", "search": "Basin hopping with short anneals, on the learned potentials PET-MAD-XS and PET-MAD-S (1.6), which have no spin, tried 13,373 structures, with the added atoms on the surface, in its bonds and beneath it. From the lowest, 200 more were tried on another learned potential. The lowest from a search that began on the surface as it was first made was a start and a candidate too. The lowest structures with other added elements were also tried here, first on a learned potential. The surface's own atoms could move, but none was added or lost. A structure didn't count if a molecule had come off (but for a hydride that hydrogen bonds hold), if two like added atoms had bonded, if one lay among the held atoms, or if it stood over 6 Å above the starting top. DFT calculated 21 of them and relaxed 14, with PET-MAD-S choosing the optimiser's steps. The lowest in this cell needn't be the real surface's form, nor one that it can reach.", "known_errors": "This surface's values haven't been checked against measurements. On elemental metals, r²SCAN+rVV10 overbound 14 measured adatoms by a mean 12% of their bonds (0.41 eV), and RPBE erred by 5%. Against nine measured enthalpies of reactions among main-group gases, the bare electronic energies were off by a mean 2% (0.16 eV) in r²SCAN+rVV10, 8% in RPBE, 5% in rev-vdW-DF2 and 2% in HSE06. Against four of tungsten's fluorides, which also lack spin–orbit coupling, r²SCAN+rVV10 overbound by a mean 7% (0.9 eV). Removal energies haven't been checked against measurements, and aren't etch rates. They can jump by several eV between coverages, with how well the hole heals. Of about 1,600 whose remaining atoms another calculation also reached, a fifth were over 10% lower with the rest in its lowest known form. RPBE's removal energies can be far below the others'. In one test each on Si, TiN and HfO₂, relaxing the slabs in RPBE at its own volume raised them by 1, 5 and 19% (up to 0.65 eV), which closed under a fifth of that difference. A second search, twice as hard and from another seed, ended over 0.05 eV a cell above or below the first in 3 of 78 plain overlayers, and in 33 of 76 rebuilt layers. Those 33 differed by a median 3% of the mean reaction energy (0.04 eV), and four by over 10%. On the same structures and one k-point, VASP differed from our DFT code by a mean 0.7% in both 173 reaction energies (0.01 eV) and 100 removal energies (0.03 eV). Lower structures can still have been missed. A rebuilt layer's shift of levels depends on the structure that its search ended in, which all the methods share. In 76 such layers a second search moved it by a mean 22% (0.24 eV) in r²SCAN+rVV10, and by up to 2 eV, with a change of sign. It moved 78 plain overlayers' shifts by a mean 4%, and seven of those by 0.05 to 0.5 eV.", "lowest_structure_in_r²SCAN+rVV10": "Back bonds broken in the cell: 8 (4 of them to the starting surface's bridging OH, NHₓ or F). Added atoms that lie beneath a neighbour, other than H on N, O or a halogen: 2. Atoms other than H, N, O, S and halogens that lie over 1.2 Å from the starting places that they best match: 1 Ga (up to 1.9 Å) and 1 Zn (up to 2.8 Å). Still whole: 0 of the 8 HF. New bonds among the surface's own atoms: 1 Zn–O. New bonds to the starting surface's terminal groups aren't counted, though those can take part. Formed, and still on the surface: 4 H₂O (3 bonded to an atom of the surface).", "reaction_energies_eV (negative is downhill)": [{"reaction": "HF(g) → HF(surface, split or whole)", "mean_from_the_starting_surface": {"r²SCAN+rVV10": -1.28, "RPBE": -0.72, "rev-vdW-DF2": -1.1, "HSE06": -1.03}, "methods_on_its_sign": "they agree", "mean_from_6_to_8_in_the_cell": {"r²SCAN+rVV10": -1.1, "RPBE": -0.66, "rev-vdW-DF2": -0.96, "HSE06": -0.93}}], "taking_off_an_atom": {"about": "The energy to take one atom of the surface into the gas, alone or with ligands from within 5 Å. PET-MAD-S ranked up to 12 unlike atoms that have enough within that reach, mostly with only their own and the nearest others, and DFT relaxed what the easiest of those left behind. That had no further search, so each value is an upper bound on its reaction's energy in this cell. A lone atom was taken from a modified site. Bonds and moves are net changes, since a like atom can drop into the hole. Only these products were tried.", "from_this_surface": [{"leaves_as": "InF₃(g)", "its_unpaired_electrons_in_r²SCAN+rVV10": 0, "energy_eV": {"r²SCAN+rVV10": 5.53, "RPBE": 2.99, "rev-vdW-DF2": 4.63, "HSE06": 4.5}, "methods_on_the_sign": "they agree", "bonds_cut": {"In–O": 6, "Zn–F": 3}, "net_bonds_gained_by_the_rest": {"In–O": -1, "Zn–O": 2}, "its_ligands": "It had none of its 3 ligands, and took 3 from other atoms.", "atoms_tried": 1, "largest_move_of_the_rest_Å": 1.92, "with_the_rest_in_its_lowest_known_form": {"about": "Another calculation reached a lower structure of the remaining atoms, by taking InF₃ off the surface with added HF (8 in the cell), in another structure of that surface. Getting there from this one may take several hops, which weren't calculated.", "energy_eV": {"r²SCAN+rVV10": 4.66, "RPBE": 2.33, "rev-vdW-DF2": 3.83, "HSE06": 3.66}}}, {"leaves_as": "GaF₃(g)", "its_unpaired_electrons_in_r²SCAN+rVV10": 0, "energy_eV": {"r²SCAN+rVV10": 4.04, "RPBE": 2.26, "rev-vdW-DF2": 3.44, "HSE06": 3.41}, "methods_on_the_sign": "they agree", "bonds_cut": {"Ga–O": 2, "Zn–F": 1}, "net_bonds_gained_by_the_rest": {"Zn–O": 1}, "its_ligands": "It had 2 of its 3 ligands, and took 1 from other atoms.", "atoms_tried": 3, "largest_move_of_the_rest_Å": 1.23}, {"leaves_as": "ZnF₂(g)", "its_unpaired_electrons_in_r²SCAN+rVV10": 0, "energy_eV": {"r²SCAN+rVV10": 3.43, "RPBE": 1.33, "rev-vdW-DF2": 2.64, "HSE06": 2.51}, "methods_on_the_sign": "they agree", "bonds_cut": {"Zn–O": 4, "In–F": 2}, "net_bonds_gained_by_the_rest": {"Ga–O": 1}, "its_ligands": "It had 2 of its 2 ligands already.", "atoms_tried": 3, "largest_move_of_the_rest_Å": 1.9, "with_the_rest_in_its_lowest_known_form": {"about": "Another calculation reached a lower structure of the remaining atoms, by taking ZnF₂ off the surface with added HF (8 in the cell), in another structure of that surface. Getting there from this one may take several hops, which weren't calculated.", "energy_eV": {"r²SCAN+rVV10": 3.04, "RPBE": 1.55, "rev-vdW-DF2": 2.45, "HSE06": 2.46}}}, {"leaves_as": "H₂O(g)", "its_unpaired_electrons_in_r²SCAN+rVV10": 0, "energy_eV": {"r²SCAN+rVV10": 1.01, "RPBE": 0.59, "rev-vdW-DF2": 0.94, "HSE06": 0.83}, "methods_on_the_sign": "they agree", "its_ligands": "It had 2 of its 2 ligands already.", "atoms_tried": 11, "largest_move_of_the_rest_Å": 0.81}]}, "the_modified_layer": {"about": "All in r²SCAN+rVV10, as means over each group. For the surface's own atoms, two numbers are the values before and after the modification. Bonds are judged by distance. A back bond joins two of the starting surface's atoms, other than H and terminal groups, and counts as broken once it's 25% longer or another atom has gone into it. ICOHP (more negative for a stronger covalent bond, and not a bond energy) and the bond order ICOBI come from our DFT code's own, still provisional projection, and compare only between bonds of the same elements. Bader's charges are left out where their basins are in doubt. Löwdin's depend on the projection, and show only trends.", "added_atoms": [{"atoms": "3 F, bonded to 1 Zn", "height_over_those_Å": 1.05, "Bader_charge_e": -0.79, "Löwdin_charge_e": -0.65, "F–Zn": {"length_Å": 1.963, "range_Å": [1.94, 1.99], "ICOHP_eV": -1.5, "ICOBI": 0.16}}, {"atoms": "2 F, bonded to 1 Ga", "height_over_those_Å": 0.99, "Bader_charge_e": -0.75, "Löwdin_charge_e": -0.5, "F–Ga": {"length_Å": 1.78, "ICOHP_eV": -6.53, "ICOBI": 0.6}}, {"atoms": "1 F, bonded to 2 Zn", "height_over_those_Å": 1.06, "Bader_charge_e": -0.77, "Löwdin_charge_e": -0.7, "F–Zn": {"length_Å": 1.95, "ICOHP_eV": -1.58, "ICOBI": 0.17}}, {"atoms": "1 F, bonded to 2 Ga, with at least one of those over 0.6 Å above it", "height_over_those_Å": 0.07, "Bader_charge_e": -0.81, "Löwdin_charge_e": -0.48, "F–Ga": {"length_Å": 2.016, "range_Å": [1.92, 2.11], "ICOHP_eV": -3.75, "ICOBI": 0.31}}, {"atoms": "1 F, bonded to 2 In and 1 Zn, with at least one of those over 0.6 Å above it", "height_over_those_Å": 0.56, "Bader_charge_e": -0.79, "Löwdin_charge_e": -0.56, "F–In": {"length_Å": 2.283, "range_Å": [2.17, 2.39], "ICOHP_eV": -2.58, "ICOBI": 0.25}, "F–Zn": {"length_Å": 2.347, "ICOHP_eV": -0.42, "ICOBI": 0.05}}, {"atoms": "8 H, bonded to 1 O", "height_over_those_Å": 0.31, "Bader_charge_e": 0.64, "Löwdin_charge_e": 0.41, "H–O": {"length_Å": 0.983, "range_Å": [0.96, 1.02], "ICOHP_eV": -9.17, "ICOBI": 0.73}}], "lowest_and_highest_added_atom_over_the_starting_top_Å": [-3.6, 0.65], "mean_distance_to_the_nearest_like_added_atom_Å": {"F": 3.04, "H": 3.21}, "the_surface's_atoms": [{"atoms": "2 Ga, bonded to 1 F of the added atoms", "rise_Å": 0.01, "Bader_charge_e": [1.95, 2.02], "change_of_Löwdin_charge_e": 0.02, "back_bonds_an_atom": {"before": 3.5, "kept": 3.5}, "kept_back_bonds": {"to": "O", "length_Å": [1.861, 1.882], "ICOHP_eV": [-6.19, -5.93], "ICOBI": [0.645, 0.602]}}, {"atoms": "1 Ga, bonded to 2 F of the added atoms", "rise_Å": 1.34, "Bader_charge_e": [1.89, 2.05], "change_of_Löwdin_charge_e": 0.21, "back_bonds_an_atom": {"before": 4.0, "kept": 2.0, "broken": 2.0}, "kept_back_bonds": {"to": "O", "length_Å": [1.802, 1.833], "ICOHP_eV": [-7.05, -5.98], "ICOBI": [0.784, 0.629]}}, {"atoms": "2 In, bonded to 1 F of the added atoms", "rise_Å": 0.08, "Bader_charge_e": [1.93, 1.99], "change_of_Löwdin_charge_e": 0.04, "back_bonds_an_atom": {"before": 5.0, "kept": 5.0}, "kept_back_bonds": {"to": "O", "length_Å": [2.139, 2.199], "ICOHP_eV": [-3.98, -3.51], "ICOBI": [0.465, 0.41]}}, {"atoms": "7 O, bonded to 1 H of the added atoms", "rise_Å": 0.23, "Bader_charge_e": [-1.26, -1.28], "change_of_Löwdin_charge_e": 0.14, "back_bonds_an_atom": {"before": 2.3, "kept": 1.7, "broken": 0.6}, "kept_back_bonds": {"to": "Ga, In, Zn", "length_Å": [1.979, 2.049], "ICOHP_eV": [-4.24, -3.4], "ICOBI": [0.489, 0.367]}}, {"atoms": "1 lifted O, bonded to 1 H of the added atoms", "rise_Å": 2.32, "Bader_charge_e": [-1.24, -1.23], "change_of_Löwdin_charge_e": 0.27, "back_bonds_an_atom": {"before": 2.0, "kept": 0.0, "broken": 2.0}}, {"atoms": "2 Zn, bonded to 1 F of the added atoms", "rise_Å": -0.2, "Bader_charge_e": [1.34, 1.37], "change_of_Löwdin_charge_e": 0.02, "back_bonds_an_atom": {"before": 4.5, "kept": 3.0, "broken": 1.5}, "kept_back_bonds": {"to": "O", "length_Å": [2.011, 1.946], "ICOHP_eV": [-1.54, -1.87], "ICOBI": [0.199, 0.239]}}, {"atoms": "2 Zn, bonded to 2 F of the added atoms", "rise_Å": 0.47, "Bader_charge_e": [1.34, 1.42], "change_of_Löwdin_charge_e": 0.04, "back_bonds_an_atom": {"before": 4.0, "kept": 2.5, "broken": 1.5, "new": {"O": 0.5}}, "kept_back_bonds": {"to": "O", "length_Å": [1.965, 2.02], "ICOHP_eV": [-1.89, -1.6], "ICOBI": [0.238, 0.202]}}], "broken_back_bonds_in_the_cell": 8, "held_by_hydrogen_bonds_alone": {"H₂O": 1}}, "levels_eV": {"about": "The edges are the highest filled and lowest empty levels on the mesh, from the vacuum over the top face. The whole slab's are often states of its untreated back, so the upper half's take only levels with a third or more of their weight above about the starting slab's middle, and can jump by 1 eV or more as a level crosses that share. They are a thin slab's, which may be surface states, and aren't the bulk's ionisation energy or electron affinity.", "edges": {"r²SCAN+rVV10": {"before": {"whole_slab": [-6.23, -4.21], "upper_half": [-6.33, -4.21]}, "after": {"whole_slab": [-6.78, -4.66], "upper_half": [-7.11, -4.66]}}, "HSE06": {"before": {"whole_slab": [-6.98, -3.91], "upper_half": [-7.24, -3.91]}, "after": {"whole_slab": [-7.64, -4.36], "upper_half": [-7.95, -4.36]}}}, "rise_of_the_vacuum_level_over_the_held_atoms'_potential": {"r²SCAN+rVV10": 0.47, "RPBE": 0.47, "rev-vdW-DF2": 0.48, "HSE06": 0.48}}, "other_structures": {"others_that_r²SCAN+rVV10_relaxed_to_within_0.01_to_0.2_eV_a_cell": 6}, "structure": {"about": "Relaxed in r²SCAN+rVV10, in Cartesian Å, and without its 45 deepest atoms.", "cell": [[10.829, 0.0, 0.0], [0.318, 10.751, 0.0], [0.0, 0.0, 32.0]], "added": ["F 8.56 6.34 14.61", "F 5.99 7.79 14.46", "H 7.64 0.15 14.39", "H 1.32 10.01 13.88", "H 3.77 1.71 13.61", "H 9.98 6.39 13.61", "H 5.60 9.09 13.60", "F 5.40 1.46 13.45", "F 10.56 10.10 13.17", "H 5.72 6.08 12.10", "H 10.83 0.85 11.95", "F 4.36 6.44 11.82", "F 3.09 8.95 11.73", "F 8.85 1.49 11.06", "H 5.32 0.69 10.92", "F 8.55 9.78 10.36"], "others": ["O 2.28 10.06 14.04", "H 0.58 4.25 13.82", "H 2.47 0.73 13.77", "O 2.78 1.68 13.58", "O 8.01 0.48 13.57", "Ga 7.36 7.09 13.54", "H 8.91 0.06 13.43", "H 2.68 9.45 13.39", "H 5.59 10.68 13.19", "H 9.08 3.36 13.07", "O 8.14 3.52 12.95", "O 0.45 3.90 12.93", "O 10.55 6.64 12.85", "O 5.59 9.74 12.85", "O 8.10 8.45 12.58", "Zn 7.06 1.92 12.52", "O 6.67 5.85 12.38", "Zn 10.02 8.43 12.24", "H 3.75 4.94 12.23", "O 3.75 3.96 12.20", "In 2.03 2.75 11.90", "Ga 10.89 5.24 11.55", "Ga 7.01 9.46 11.47", "Ga 7.66 4.56 11.44", "O 0.72 1.07 11.32", "O 6.28 0.53 11.00", "O 6.47 3.21 10.91", "Zn 1.72 9.98 10.81", "O 1.34 6.40 10.78", "O 9.21 5.22 10.75", "O 11.04 8.80 10.65", "Ga 4.65 3.43 10.64", "H 1.00 7.33 10.64", "Zn 4.21 7.88 10.54", "O 0.98 3.86 10.43", "O 3.60 1.92 10.38", "O 6.13 8.31 10.32", "In 10.61 2.13 9.58", "In 7.46 1.50 9.39", "O 4.22 4.61 9.35", "O 7.15 5.64 9.25", "O 2.71 10.34 9.25", "In 2.28 5.44 9.20", "Ga 10.16 9.26 9.10", "O 8.86 3.11 9.07", "Ga 7.12 7.47 9.03", "O 3.30 7.39 8.92", "Ga 2.86 1.27 8.75", "Ga 8.83 4.93 8.74", "O 9.87 0.31 8.56", "O 8.77 8.13 8.35", "O 1.40 2.27 8.25", "O 10.48 5.47 8.18", "Zn 5.78 4.59 8.17", "O 6.72 0.16 8.00", "Zn 2.42 8.98 7.97", "O 6.47 2.80 7.96", "O 0.53 8.57 7.81", "O 6.29 7.77 7.38", "Zn 4.38 7.15 7.38"]}, "run_times": ["r²SCAN+rVV10 relaxation of the starting surface in our DFT code, with other functionals' single points, 2 runs (105 atoms): 732 to 1,729 s each on 16 vCPUs (AMD EPYC, Intel Xeon).", "r²SCAN+rVV10 relaxations of a gas in our DFT code, with other functionals' single points, 5 runs (2 to 4 atoms): 88 to 1,851 s each on 8 vCPUs (AMD EPYC, Intel Xeon).", "r²SCAN+rVV10 relaxations with the treatment undone, in our DFT code (105 atoms): 274 s on 16 vCPUs (Intel Xeon).", "HSE06 single points in our DFT code, from r²SCAN+rVV10's states, 2 runs (105 to 121 atoms): 1,409 to 2,878 s each on 32 vCPUs (AMD EPYC, AMD EPYC 9755).", "basin hopping on the learned potentials PET-MAD-XS and PET-MAD-S (1.6), 2 runs (121 atoms): 4,005 to 6,919 s each on 16 vCPUs (AMD EPYC).", "random changes to structures, with no calculation: 7 s on 4 vCPUs (Intel Xeon).", "relaxations with a learned potential, and not DFT, 2 runs (121 atoms): 2 to 51 s each on one shared H100.", "r²SCAN+rVV10 relaxations of a coverage's candidates in our DFT code, with other functionals' single points (121 atoms): 1,924 s on 16 vCPUs (AMD EPYC).", "r²SCAN+rVV10 relaxations of the surfaces that products leave behind, in our DFT code, with other functionals' single points (118 atoms): 2,311 s on 16 vCPUs (AMD EPYC)."]}